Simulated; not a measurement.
{"formula": "Al", "space_group": "Fm-3m", "property": "dilute substitutional solute", "of": {"solute": "P"}, "method": {"name": "r²SCAN supercell, relaxed in a fixed cell and corrected for its strain", "program": "dft", "known_error": "In pure non-magnetic metals, plain r²SCAN missed 22 measured heats of solution by 0.13 eV on average and up to 0.5, 32 changes of volume by 0.6 Å³ and up to 3.8, with transition metals' the worst, and 18 bindings with a vacancy by 0.07 eV and up to 0.2, and all three heats at saturation were 0.3 to 0.7 eV too high."}, "notes": ["One atom of P took the place of one of Al in a supercell of 48 atoms that repeats every 9.8 Å, and the atoms were relaxed in the fixed cell.", "No site between the atoms was calculated. Each relaxation kept its starting symmetry, so a lower form with less would have been missed. Zero-point motion and the entropy of vibrations are left out."], "caution": "The crystal's structure or ground state is in some doubt; see the notes after the results.", "structure": {"cell": {"a": 3.993}, "sites": [["Al", "4a", 0, 0, 0]], "relaxed_in": "r²SCAN", "starting_structure": "a measured one from the Crystallography Open Database"}, "values": {"replaces": "Al", "heat_of_solution_from_its_element_eV": 0.61, "heat_of_solution_at_saturation_eV": 2.1, "change_of_volume_Å3_per_solute_atom": -2.0, "strongest_binding_with_a_neighbouring_vacancy_eV": 0.19}, "ground_state": {"method": "r²SCAN", "program": "dft", "energy_above_hull_meV_per_atom": 0, "magnetic_order": "none"}, "notes_on_the_results": {"notes": ["Its heat of solution is 0.61 eV, counted from black P (space group Cmce; measured enthalpies start from red P or else from white P, which lies higher). At saturation the heat is 2.10 eV, with a chemical potential, counted from the element at 0 K, of −1.49 eV for P, in equilibrium with solid AlP from the Materials Project. The higher that is, the less dissolves.", "Relaxing moves the nearest atoms: 12 Al by 0.01 Å inwards on average. By the cell's stress and the host's bulk modulus, each atom of P would shrink the crystal by 2.0 Å³, or 12% of a mean atom's volume. No moment was put on the solute.", "Its binding energy with a vacancy of Al at 2.82 Å is 0.19 eV, so they attract. There the P moves 0.24 Å towards the empty site. That is counted from the solute and the vacancy in cells of their own, with every cell corrected for its strain.", "The remaining notes are on the crystal's structure and ground state.", "Learned potentials relaxed some other structures of this formula and put them higher, and DFT didn't calculate them, so one may still be lower."]}, "run_times": {"this_property": ["Choice of a supercell: 5 s on 16 vCPUs (Intel Xeon).", "r²SCAN single point, 3 runs (1 atom, 10,080 k-points): 21 to 46 s each on 4 vCPUs (Intel Xeon), summing to 1.8 min.", "r²SCAN single point, 3 runs (210 k-points): from 35 s (48 atoms) to 1.8 min (47 atoms) on 16 vCPUs, summing to 3.4 min.", "r²SCAN relaxation in a fixed cell, 6 runs (3×3×3 k-mesh): from 11 s to 20 s (both of those: 48 atoms, 4 steps) on 16 vCPUs, summing to 89 s.", "Together these used 87 vCPU-minutes.", "Its runs, timed or not, include those on the perfect crystal, but not any shared ones behind its elements' energies and its competing phases."]}}